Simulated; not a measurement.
{"formula": "Ca5Zr3F22", "space_group": "P2_12_12", "property": "lattice thermal conductivity", "of": {"temperature_K": 300}, "method": {"name": "the phonons' Boltzmann equation with three-phonon, four-phonon and isotope scattering, and wave-like tunnelling between branches, on forces from r²SCAN", "program": "The DFT code, phono3py 4.13 and FourPhonon 1.3, with our own scripts for the force constants", "known_error": "In our test of r²SCAN near 300 K on 7 crystals with such strongly damped phonons, it was typically a factor of 1.4 from the measured value, and mostly too low."}, "notes": ["The conductivity is a mean over directions, for the perfect lattice as it is at 0 K, whether or not that survives to this temperature.", "The force constants were fitted to the forces in 70 randomly displaced supercells, with Born charges found by perturbation theory with r²SCAN.", "The strongest bonds set the cubic forces' share, which says little of a loosely held atom.", "The carriers' medians are weighted by the heat that each mode carries, and that of the free path needn't be the product of the other two. These medians follow whichever modes still carry the heat, so more scattering can raise them.", "Branches are counted from the lowest at each wavevector.", "The phonons' mesh has 45 wavevectors, and a listed mode's share of the heat is that of all its equivalent wavevectors together. The modes nearest Γ also stand for the longer waves that the mesh misses, so their shares, and those of the lowest frequencies, depend on the mesh. The four-phonon rates are sampled at random, so the lifetime and share of a mode that is scattered mostly that way can be far off.", "Tunnelling between branches is in the conductivity, and is left out of the shares of the heat and of the medians.", "An element's sites are numbered in the order in which the structure lists them.", "Wavevectors q are in the reciprocal axes of the conventional cell.", "The remaining notes are on the crystal's structure and ground state.", "The gap of a halide in r²SCAN is typically 25 to 35% too narrow, by our tests."], "caution": "Some of these results are doubtful; see the notes after them.", "structure": {"cell": {"a": 7.387, "b": 9.993, "c": 9.893}, "sites": [["Ca", "2a", 0, 0, 0.0183], ["Ca", "2a", 0, 0, 0.4621], ["Ca", "2b", 0, 0.5, 0.9409], ["Ca", "4c", 0.2366, 0.2885, 0.2475], ["Zr", "2b", 0, 0.5, 0.5392], ["Zr", "4c", 0.2475, 0.2123, 0.7772], ["F", "4c", 0.0037, 0.1971, 0.8788], ["F", "4c", 0.0167, 0.6552, 0.1204], ["F", "4c", 0.0574, 0.8506, 0.2904], ["F", "4c", 0.0647, 0.1528, 0.6291], ["F", "4c", 0.0818, 0.6165, 0.3709], ["F", "4c", 0.0887, 0.3905, 0.7139], ["F", "4c", 0.2166, 0.0093, 0.8296], ["F", "4c", 0.2215, 0.6111, 0.605], ["F", "4c", 0.2254, 0.3939, 0.4684], ["F", "4c", 0.2385, 0.1127, 0.1053], ["F", "4c", 0.2409, 0.8515, 0.0671]], "relaxed_in": "r²SCAN", "starting_structure": "a measured one from the Crystallography Open Database"}, "values": {"conductivity_W_per_m_K": 1.4, "conductivity_by_axis_W_per_m_K": {"a": 1.6, "b": 1.5, "c": 1.2}, "isotopically_pure_conductivity_W_per_m_K": 1.5, "conductivity_in_100_nm_grains_W_per_m_K": 1.4, "conductivity_by_axis_within_one_100_nm_grain_W_per_m_K": {"a": 1.5, "b": 1.4, "c": 1.1}, "frequency_below_which_heat_is_carried_in_100_nm_grains_cm-1": {"50%": 52, "90%": 202}, "percent_of_heat_by_the_lowest_three_branches_in_100_nm_grains": 61, "lattice_thermal_diffusivity_mm2_per_s": 0.5, "isochoric_heat_capacity_MJ_per_m3_K": 2.88, "heat_carriers": {"median_free_path_nm": 9.1, "median_speed_km_per_s": 2.5, "median_lifetime_ps": 3.0, "percent_of_heat_capacity_that_carries_half_the_heat": 0.47}, "frequency_below_which_heat_is_carried_cm-1": {"50%": 50, "90%": 181}, "percent_of_heat_by_frequency_cm-1": {"0 to 50": 48, "50 to 100": 34, "100 to 150": 6, "150 to 200": 3, "200 to 250": 3, "250 to 300": 1, "over 300": 5}, "percent_of_heat_by_branch": {"1": 29, "2": 28, "3": 7, "4": 6, "5": 1, "6": 4, "7 to 180": 25}, "modes_that_carry_the_most_heat": [{"branch": 2, "at": "q = (0, 1/3, 0)", "equivalent_wavevectors": 2, "frequency_cm-1": 45, "speed_km_per_s": 3.9, "lifetime_ps": 4.4, "percent_of_heat": 6.0}, {"branch": 2, "at": "q = (1/5, 0, 0)", "equivalent_wavevectors": 2, "frequency_cm-1": 29, "speed_km_per_s": 3.1, "lifetime_ps": 9.8, "percent_of_heat": 5.9}, {"branch": 1, "at": "q = (1/5, 1/3, 1/3)", "equivalent_wavevectors": 8, "frequency_cm-1": 48, "speed_km_per_s": 2.4, "lifetime_ps": 3.9, "percent_of_heat": 5.5}, {"branch": 1, "at": "q = (0, 1/3, 1/3)", "equivalent_wavevectors": 4, "frequency_cm-1": 42, "speed_km_per_s": 2.4, "lifetime_ps": 5.5, "percent_of_heat": 4.8}, {"branch": 1, "at": "q = (0, 1/3, 0)", "equivalent_wavevectors": 2, "frequency_cm-1": 34, "speed_km_per_s": 2.8, "lifetime_ps": 6.6, "percent_of_heat": 4.8}, {"branch": 4, "at": "q = (0, 0, 1/3)", "equivalent_wavevectors": 2, "frequency_cm-1": 56, "speed_km_per_s": 4.2, "lifetime_ps": 3.0, "percent_of_heat": 4.6}, {"branch": 1, "at": "q = (1/5, 0, 0)", "equivalent_wavevectors": 2, "frequency_cm-1": 26, "speed_km_per_s": 2.9, "lifetime_ps": 9.2, "percent_of_heat": 4.6}, {"branch": 2, "at": "q = (1/5, 1/3, 0)", "equivalent_wavevectors": 4, "frequency_cm-1": 51, "speed_km_per_s": 3.3, "lifetime_ps": 3.0, "percent_of_heat": 4.5}], "heat_capacity_weighted_anharmonic_linewidth_percent_of_frequency": 4.1, "cubic_forces_at_classical_thermal_displacements_percent_of_harmonic": 16, "four_phonon_percent_of_heat_carrying_phonons_scattering": 16, "tunnelling_percent_of_conductivity": 58}, "ground_state": {"method": "r²SCAN", "program": "dft", "energy_above_hull_meV_per_atom": 0, "magnetic_order": "none"}, "notes_on_the_results": {"notes": ["The conductivity would be 8% higher without four-phonon scattering, and unchanged in the relaxation-time approximation.", "Our own correction for the longest sound waves, which phono3py's mesh samples poorly, gives 10% of the conductivity.", "The grains' walls are taken to scatter every phonon. The conductivity in grains includes 0.84 W/(m K) of tunnelling, which was calculated again with the walls' scattering added to the modes' widths. The values by axis within one grain include tunnelling.", "Tunnelling isn't calculated again for the mean values without four-phonon scattering and with one isotope of each element, but is held at 0.84 W/(m K).", "By the fitted force constants, the lowest optical mode at Γ is 58 cm⁻¹, with 81% of its kinetic energy on F (33% on F5 and 25% on F3) and 12% on Zr; and the lowest mode of the waves that double the cell, at q = (0, 0, 1/2), is 40 cm⁻¹, moving the atoms mostly along a, with 46% of its kinetic energy on F, 38% on Ca (22% on Ca4) and 16% on Zr (15% on Zr2). A mode can be low because its atoms are heavy, so these shares needn't show which atom is held most loosely.", "At 300 K its phonons are strongly damped. Heat then also shifts their frequencies, which is left out, and can change the value by a third or more.", "A separate calculation of its harmonic spectrum, by frozen waves, found no imaginary mode at its own wavevectors."]}, "run_times": {"this_property": ["Drawing of randomly displaced supercells: 9 s on 4 vCPUs (AMD EPYC).", "r²SCAN single point, 74 runs: from 11 s (180 atoms, 1 k-point) to 2.1 min (300 atoms, 4 k-points) on 16 vCPUs, summing to 47 min.", "r²SCAN DFPT permittivity and Born charges with their ground state (60 atoms, 3×3×3 k-mesh, further k-points of its own for the field's response): 45 s on 16 vCPUs (Intel Xeon).", "phono3py and FourPhonon, phonon Boltzmann transport with three-phonon scattering and randomly sampled four-phonon processes, after a fit of force constants to given forces (60 atoms, 45 three-phonon q-points): 25 min on 32 vCPUs (Intel Xeon).", "Together these used 26 vCPU-hours."]}}